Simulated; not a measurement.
{"formula": "Cs3TlMg2I8", "space_group": "P-3m1", "property": "electric field gradients and quadrupole couplings", "method": {"name": "r²SCAN+rVV10", "program": "dft", "known_error": "In our tests on 74 crystals, 83 quadrupole couplings of various elements lay typically 10% from the measured ones, and within 25% four times in five, though small ones can be far off."}, "notes": ["The gradients are for atoms at rest. Vzz is the tensor's principal value of largest size. A coupling is the size of eQVzz/h, for the isotope's tabulated quadrupole moment Q (Stone, IAEA, INDC(NDS)-0833, 2021). A site's number counts its element's sites in the structure's order.", "Spin–orbit coupling is left out, which can move the gradients at and beside Tl and I. In our tests it moved some heavy elements' by next to nothing, and Bi's in Bi₂Se₃ by over half.", "We haven't compared a gradient at Tl with measurement, so the known error doesn't cover it.", "The remaining notes are on the crystal's structure and ground state.", "Without spin–orbit coupling, the gap in r²SCAN+rVV10 of a halide of Tl or Pb is typically about 10% too narrow.", "With spin–orbit coupling a gap in r²SCAN+rVV10 is usually too narrow, so it needn't be nearer the real one than the gap without."], "structure": {"cell": {"a": 8.504, "c": 10.828}, "sites": [["Cs", "1a", 0, 0, 0], ["Cs", "2d", "1/3", "2/3", 0.3995], ["Tl", "1b", 0, 0, 0.5], ["Mg", "2d", "1/3", "2/3", 0.8157], ["I", "2d", "1/3", "2/3", 0.0604], ["I", "6i", 0.1673, 0.8327, 0.7049]], "relaxed_in": "r²SCAN+rVV10", "starting_structure": "a calculated one from the Alexandria database"}, "values": {"sites": {"Cs1": {"Vzz_1e21_V_per_m2": -3.99, "asymmetry": 0.0, "isotope": "133Cs", "quadrupole_coupling_size_MHz": 0.331, "highest_NQR_line_MHz": 0.071}, "Cs2": {"Vzz_1e21_V_per_m2": -4.64, "asymmetry": 0.0, "isotope": "133Cs", "quadrupole_coupling_size_MHz": 0.385, "highest_NQR_line_MHz": 0.082}, "Tl": {"Vzz_1e21_V_per_m2": -4.46, "asymmetry": 0.0}, "Mg": {"Vzz_1e21_V_per_m2": -1.01, "asymmetry": 0.0, "isotope": "25Mg", "quadrupole_coupling_size_MHz": 4.88, "highest_NQR_line_MHz": 1.46}, "I1": {"Vzz_1e21_V_per_m2": 22.7, "asymmetry": 0.0, "Vzz_axis": "along c (towards a neighbouring Mg)", "isotope": "127I", "quadrupole_coupling_size_MHz": 378, "highest_NQR_line_MHz": 113}, "I2": {"Vzz_1e21_V_per_m2": 20.1, "asymmetry": 0.17, "Vzz_axis": "at 13° to its shortest bond (to Mg)", "isotope": "127I", "quadrupole_coupling_size_MHz": 334, "highest_NQR_line_MHz": 99.5}}}, "ground_state": {"method": "r²SCAN+rVV10", "program": "dft", "energy_above_hull_meV_per_atom": 66, "magnetic_order": "none"}, "notes_on_the_results": {"notes": ["By Löwdin's projections, I1's p orbital along the axis of Vzz holds 1.77 electrons, and the two across it 1.93 each on average; I2's p orbital along the axis of Vzz holds 1.76 electrons, and the two across it 1.88 each on average. These counts move charge from anions to cations, so they compare only between sites with like neighbours, and to about 0.03 electron. In our tests an imbalance of under 0.2 electron followed the gradient poorly."]}, "run_times": {"this_property": ["r²SCAN+rVV10 single point with electric field gradients (14 atoms, 72 k-points): 64 s on 4 vCPUs (Intel Xeon).", "r²SCAN+rVV10 single point (14 atoms, 72 k-points): 65 s on 4 vCPUs (Intel Xeon).", "Together these used 8.6 vCPU-minutes."]}}